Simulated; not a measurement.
{"formula": "CaPt4Au", "space_group": "F-43m", "property": "surface energy and work function", "of": {"face": "(1 1 0)", "termination": "half a plane of Pt, with CaPt2Au at 1.33 Å beneath it as cut"}, "method": {"name": "r²SCAN on a slab", "program": "dft", "known_error": "In our r²SCAN tests, work functions were 0.2 eV too low on average and up to 0.7 (37 faces of 16 crystals), and five elements' mean surface energies within 21% of measurement; compounds' are untested."}, "notes": ["The surface stress is rough: in our test on one face of a metal, it went from 0.8 to 1.9 N/m with the mesh and the thickness.", "The cut leaves half of one plane on each side, and a face that ends in a whole plane can have very different values.", "The cut breaks 20.0 Ca–Pt (3.12 Å), 15.0 Pt–Au (3.12 Å), 15.0 Pt–Pt (2.67 Å) and 5.0 Ca–Au (3.26 Å) bonds per nm², for the two new faces together.", "The slab is bare and stoichiometric. A learned potential (PET-OMat) chose its cut and starting positions, from which r²SCAN relaxed it. A reconstruction may have been missed, and no other thickness was tried.", "The values leave out spin–orbit coupling."], "caution": "Some of these results are doubtful; see the notes after them.", "values": {"surface_energy_J_per_m2": 1.45, "work_function_eV": 4.76, "tensile_surface_stress_averaged_over_directions_N_per_m": 1.0, "outer_atoms_move_out_from_slab_middle_A": {"Pt": -0.07}}, "structure": {"cell": {"a": 7.528}, "sites": [["Ca", "4a", 0, 0, 0], ["Pt", "16e", 0.6247, 0.6247, 0.6247], ["Au", "4c", 0.25, 0.25, 0.25]], "relaxed_in": "r²SCAN", "starting_structure": "a calculated one from the Alexandria database", "slab": {"atoms": 30, "thickness_A": 13.3, "surface_cell": {"a": 5.32, "b": 7.53, "gamma": 90.0}}}, "ground_state": {"method": "r²SCAN", "program": "dft", "energy_above_hull_meV_per_atom": 41, "magnetic_order": "none"}, "notes_on_the_results": {"notes": ["Relaxing moves Au atoms by up to 1.3 Å, so the values are of a face that has rearranged, and may no longer end as it was cut.", "Another cut of this face gives 1.38 J/m², as the mean of its two sides.", "The remaining notes are on the crystal's structure and ground state.", "Spin–orbit coupling takes the ground state's density of states at the Fermi level from 0.94 to 0.74 per eV per atom. So large a change may come from a sharp peak, and is then unreliable."]}, "run_times": {"this_property": ["The learned potential PET-OMat, first guess at the structure, which DFT may not use (6 atoms): 7 s on 4 vCPUs (AMD EPYC).", "The learned potential PET-OMat, screening and relaxations of candidate slabs, 3 runs (at most 112 atoms): from 80 s (1 face) to 3.7 min (7 faces) on 16 vCPUs (AMD EPYC), summing to 6.7 min.", "r²SCAN relaxation in a fixed cell, 6 runs (cell with vacuum): from 38 s (24 atoms, 49 k-points, 5 steps) to 3.0 min (30 atoms, 35 k-points, 5 steps) on 16 vCPUs (Intel Xeon), summing to 7.2 min.", "r²SCAN single point, 7 runs: from 37 s (24 atoms, 121 k-points, cell with vacuum) to 2.1 min (30 atoms, 88 k-points, cell with vacuum) on 16 vCPUs (Intel Xeon), summing to 10 min.", "r²SCAN single point, 3 runs (6 atoms): from 1.8 min (1,815 k-points) to 5.5 min (2,200 k-points) on 4 vCPUs (Intel Xeon), summing to 10 min.", "Together these used 7.2 vCPU-hours.", "These runs were for 6 cuts of its faces together."]}}